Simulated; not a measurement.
{"formula": "ZnPO3F", "space_group": "P-1", "property": "band gap", "method": {"name": "HSE06, without phonons or spin–orbit coupling, but for the values that name the coupling", "program": "dft"}, "notes": ["Coordinates of k are in the reciprocal axes of the conventional cell."], "values": {"band_gap_eV": 6.18, "gap_type": "indirect", "valence_top_at": "zone-boundary point k = (0.5, 0.5, 0.5)", "conduction_bottom_at": "Γ", "least_direct_gap_eV": 6.33, "least_direct_gap_at": "Γ", "band_gap_with_spin_orbit_eV": 6.18}, "structure": {"cell": {"a": 6.357, "b": 9.397, "c": 9.881, "alpha": 64.63, "beta": 73.1, "gamma": 71.95}, "sites": [["Zn", "2i", 0.0013, 0.0922, 0.3241], ["Zn", "2i", 0.2598, 0.3645, 0.2083], ["Zn", "2i", 0.4211, 0.3631, 0.4836], ["P", "2i", 0.0747, 0.7028, 0.4701], ["P", "2i", 0.2634, 0.5508, 0.852], ["P", "2i", 0.433, 0.9898, 0.7459], ["O", "2i", 0.0573, 0.6648, 0.7855], ["O", "2i", 0.072, 0.8635, 0.4734], ["O", "2i", 0.1294, 0.3657, 0.429], ["O", "2i", 0.2584, 0.5339, 0.0101], ["O", "2i", 0.2652, 0.9259, 0.72], ["O", "2i", 0.2946, 0.5821, 0.5018], ["O", "2i", 0.331, 0.1252, 0.2564], ["O", "2i", 0.4483, 0.1611, 0.6497], ["O", "2i", 0.4813, 0.5927, 0.7421], ["F", "2i", 0.0618, 0.7372, 0.3044], ["F", "2i", 0.2595, 0.3841, 0.8562], ["F", "2i", 0.3592, 0.9806, 0.9135]], "relaxed_in": "r²SCAN", "starting_structure": "a guess, made by putting other elements into another crystal's structure, and relaxing or resizing it with learned potentials"}, "ground_state": {"method": "r²SCAN", "program": "dft", "energy_above_hull_meV_per_atom": 0, "band_gap_eV": 4.84, "magnetic_order": "none"}, "notes_on_the_results": {"notes": ["Spin–orbit coupling doesn't change the gap in r²SCAN on this structure, and so is taken not to change HSE06's."], "on_the_method": {"known_error": "In our tests on 19 crystals other than halides to which it gave over 6 eV, HSE06 missed the measured gap, mostly an edge of absorption, by 0.65 eV on average, and was usually too narrow."}}, "run_times": {"this_property": ["HSE06 single point with band energies (36 atoms, 12 k-points, bands at 6 k-points): 49 s on 16 vCPUs (AMD EPYC).", "r²SCAN+SOC single point with band energies (36 atoms, 24 k-points, with a search for the band edges over many further k-points): 46 s on 16 vCPUs (AMD EPYC).", "Together these used 25 vCPU-minutes.", "Of these, the runs added for a study of the band edges with spin–orbit coupling (methods run: r²SCAN+SOC) used 12 vCPU-minutes.", "A calculation may also rest on runs that weren't added for it."]}}